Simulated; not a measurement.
{"formula": "CaCu9Al4", "space_group": "I4/mcm", "property": "plasma frequency and Fermi velocity", "method": {"name": "r²SCAN", "program": "The DFT code and BoltzTraP2 26.3.1", "known_error": "In our tests on 28 metals, its plasma frequencies missed the measured ones by 13% in the median and were mostly too high, most of all in the magnets Fe and FeSn, at 1.7 and 2.6 times the measured."}, "notes": ["BoltzTraP2 interpolated the bands from 2393 irreducible k-points. The sums over the Fermi surface are at 300 K, without spin–orbit coupling. The plasma frequency is Drude's, unscreened. All electrons are taken to have one mean free path λ, which isn't calculated. Correlations that make electrons heavier are left out."], "structure": {"cell": {"a": 8.239, "c": 11.641}, "sites": [["Ca", "4a", 0, 0, 0.25], ["Cu", "4d", 0, 0.5, 0], ["Cu", "16k", 0.06, 0.2038, 0], ["Cu", "16l", 0.1143, 0.6143, 0.3219], ["Al", "16l", 0.1819, 0.6819, 0.121]], "relaxed_in": "r²SCAN", "starting_structure": "a calculated one from the Alexandria database"}, "values": {"plasma_frequency_eV": 4.42, "rms_fermi_velocity_1e5_m_per_s": 4.93, "resistivity_times_mean_free_path_1e-16_ohm_m2": 13.4, "lowest_plasma_frequency_eV": 4.11, "highest_plasma_frequency_eV": 4.98, "resistivity_times_mean_free_path_along_best_axis_1e-16_ohm_m2": 11.0, "resistivity_times_mean_free_path_along_worst_axis_1e-16_ohm_m2": 15.0}, "ground_state": {"method": "r²SCAN", "program": "dft", "energy_above_hull_meV_per_atom": 1, "magnetic_order": "none"}, "notes_on_the_results": {"notes": ["The plasma frequency is 4.11 eV in the ab plane and 4.98 along c, with a root mean square of 4.42. On their own k-mesh, these sums have 0.43 states per eV and atom at the Fermi level.", "The resistivity times λ is 15.0 × 10⁻¹⁶ Ω m² in the ab plane and 11.0 along c, with a harmonic mean of 13.4."]}, "run_times": {"this_property": ["r²SCAN single point with band energies, 18 runs (28 atoms, 5×5×5 k-mesh): from 16 s (bands at 27 k-points) to 3.6 min (bands at 399 k-points) on 16 vCPUs, summing to 33 min.", "BoltzTraP2, band interpolation and Boltzmann transport, 6 runs (28 atoms, 11 bands): from 4 s (27 irreducible k-points) to 55 s (2,393 irreducible k-points) on 4 vCPUs (AMD EPYC), summing to 93 s.", "Together these used 9.0 vCPU-hours."]}}